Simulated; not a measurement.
{"formula": "RbCdScCl6", "space_group": "P-31c", "property": "Bader charges", "method": {"name": "r²SCAN+rVV10, with Bader's analysis of the density", "program": "our DFT code", "known_error": "In our tests on over 100 crystals, our DFT code's and VASP's mean charges of an element differed by 0.01 e in the median, and by about 0.3 e at most, in perchlorates, where our DFT code's match a calculation with all the electrons."}, "notes": ["A Bader charge is not an oxidation state: in a salt it's usually smaller, and in an alloy it also counts how the atoms share the space.", "Our own script averages the atoms' charges, and gives any maximum of the density on a bond between two like atoms of a non-metal or metalloid to those atoms.", "The remaining notes are on the crystal's structure and ground state.", "The gap of a halide in r²SCAN+rVV10 is typically 25 to 35% too narrow, by our tests."], "structure": {"cell": {"a": 6.667, "c": 14.105}, "sites": [["Rb", "2b", 0, 0, 0], ["Cd", "2c", "1/3", "2/3", 0.25], ["Sc", "2d", "2/3", "1/3", 0.25], ["Cl", "12i", 0.0148, 0.3805, 0.6463]], "relaxed_in": "r²SCAN+rVV10", "starting_structure": "a calculated one from the Alexandria database"}, "values": {"mean_charges_e": {"Rb": 0.89, "Cd": 1.24, "Sc": 2.03, "Cl": -0.69}, "mean_basin_volumes_Å3": {"Rb": 28.9, "Cd": 15.8, "Sc": 9.6, "Cl": 33.3}}, "ground_state": {"method": "r²SCAN+rVV10", "program": "our DFT code", "energy_above_hull_meV_per_atom": 25, "magnetic_order": "none"}, "notes_on_the_results": {"notes": ["The basins leave out 6% of the cell, where the density is under 0.001 electrons per bohr³."]}, "run_times": {"this_property": ["Our DFT code, r²SCAN+rVV10 single point with Bader charges (18 atoms, 75 k-points): 43 s on 4 vCPUs (Intel Xeon)."]}}